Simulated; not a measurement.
{"step": "SiH2Cl2* → SiH2Cl* + Cl*", "covered_by": "Cl*, 14 in the cell, or 9.1 a nm²", "face": "NbSi₂(10-12)", "about": "Part of a network of reactions for the thermal atomic layer deposition of NbSi2 on itself. The slab was cut from the crystal at rev-vdW-DF2's lattice (a = 4.810, c = 6.607 Å), and is 7.6 Å thick, with its lowest 52% of atoms held and Si outermost. In rev-vdW-DF2 it had the lowest surface energy, by only 1 to 3%, of 24 endings of 6 low-index faces that aren't polar, each in its smallest cell, at chemical potentials midway between those of the film's equilibria with its two neighbouring solids. In rev-vdW-DF2's tests of this slab with Cl, CO and an adatom, a finer k-mesh than the energies' moved an energy of adsorption by up to 0.006 eV (0.5%), a wider cell (where the site was the same) by 0.01 eV (1.0%), and more held layers by 0.03 eV (2.5%), where the percentages are of those energies' mean size.", "method": "Plane-wave PAW DFT in our DFT code. rev-vdW-DF2 made the structures and vibrations, from starts that learned potentials proposed, and r²SCAN+rVV10, optB88-vdW and RPBE are single points on those structures. optB88-vdW is close kin to rev-vdW-DF2, so their agreement shows little. RPBE has no dispersion, so it binds large fragments too weakly, to the slab and to each other. A star marks what is adsorbed. Energies are electronic, with no zero-point energy unless they say so. PET-MAD ran with D3 dispersion. The slab is Nb27Si60, with its lowest 45 atoms held, in a cell of 1.53 nm² by 25 Å, with a dipole correction. Its k-mesh is 2×2 shifted for structures and 3×3 shifted for energies, which are extrapolated from a Gaussian smearing of 0.2 eV. Each energy had a search for lower electronic states. rev-vdW-DF2's also tested for a magnet, and the other methods have spin only where it found one. In a bond or a structure the slab's atoms are marked (s) and the layer's (l), and z is from the slab's highest atom under the layer alone. Atoms count as bonded within 1.22 times the sum of their covalent radii plus 0.1 Å, and hollows of different stacking aren't told apart. Wavenumbers are with the slab held still, so by the reduced mass the stretch of a bond to one of its atoms is too low, by up to about half where that atom is much the lighter. The layer is held still too, so the stretch of a heavy atom's bond to one of its light atoms can be several times too low. The layer's copies are spectators, and whatever the equation names is added to them. Every structure has that same count, which stay whole on the slab but are arranged anew, and its energy is taken against the layer alone, as its own search arranged it, which needn't be the lowest way. What is added can squeeze the spectators into the rest of a small cell, which can cost more than on a wide face at this coverage. Only a metal atom that is added, bare or in a complex, may bond to spectators, and not if one of its ligands is their like. Any other bond to one counts as another species, and so as another step. Whether such a layer would form, or last at a process's temperature, isn't tested here. Each reactant and product is at its lowest found, in a cell of its own with the whole layer. But SiH2Cl2* was sought by landing the free molecule, so a lower form may lie behind a barrier. A path may pass through such a form, and the values still count from the given one.", "the_layer_alone_in_rev-vdW-DF2": {"copies_by_their_bonds": {"Cl to 1 Nb and 1 Si": 9, "Cl to 1 Si": 4, "Cl to 2 Nb": 1}, "it_rebuilds_the_face": "It moves atoms of the slab by up to about 1.6 Å."}, "search": "The learned potential PET-MAD began 18 scans and 40 guesses with the bonds half made, tried tops in 112 further arrangements of the spectators, and refined the lowest. DFT tried 1 of its lowest paths, and a lower one may exist. Moves between sites, of the spectators too, are taken to be faster than the step.", "known_errors": ["Against 15 barriers of small molecules on Ru, Rh, Ir and NiAl, derived from measurements (three are those of functionals that match molecular beams, one of them RPBE), the mean absolute error was 0.41 eV (46% of the mean size) in rev-vdW-DF2, 0.50 (55%) in r²SCAN+rVV10, 0.35 (39%) in optB88-vdW and 0.16 (18%) in RPBE. On average rev-vdW-DF2 put the 7 from the gas 0.56 eV (77%) too low, the 5 splittings on the surface 0.29 eV (31%) too low and the 3 recombinations 0.28 eV (22%) too high. In rev-vdW-DF2, 29 differences between them of over 0.2 eV (0.87 on average) were 58% off, and 86% had the right sign. So rev-vdW-DF2 missed our pass mark (0.2 eV and 25%, with differences under 50% off and 85% right in sign). RPBE met it. Trends between faces are barely tested. No measured case had a halogen, a precursor or a large ligand, or was on Mo or a silicide.", "That check is of clean faces. Among spectators only two values were checked, water's binding among O on Ru and CO's barrier to burning among O on Rh (with 0.44 of a layer, against the measured 0.5), and the mean absolute error was 0.18 eV (20% of the mean size) in rev-vdW-DF2, 0.33 (37%) in r²SCAN+rVV10, 0.18 (21%) in optB88-vdW and 0.27 (30%) in RPBE. These are too few for a pass.", "A lower arrangement may exist. A fragment that is no step's reactant has seldom had such a start.", "Of 161 random states and tops on covered faces, a search twice as long from another seed found one lower by over 0.1 eV for 29 (18%), by 1.12 eV at most, and only a higher one for 25. It found one for 1 of the 2 that had none.", "In 14 random cases with no spin in the narrower cells, VASP's r²SCAN+rVV10 gave the saddles' heights over their two ends within 0.008 eV of this program's on average (1.0% of their mean size), and 0.04 eV at worst."], "outcome": "On the lowest proposed path DFT couldn't converge this step's saddle, so the barrier is only an estimate, which may be too high or too low. The top is no stationary point: DFT relaxed it with its reacting coordinates held where PET-MAD's path was highest, and with springs on any other bond within the adsorbate that was about to part. ", "top_above_the_reactants_eV": {"clean": {"r²SCAN+rVV10": 0.19, "optB88-vdW": 0.26}}, "top_above_the_free_molecule_eV": {"clean": {"r²SCAN+rVV10": -0.74, "optB88-vdW": -0.53, "RPBE": 0.18}}, "top_above_the_products_eV": {"clean": {"r²SCAN+rVV10": 0.99, "optB88-vdW": 0.89, "RPBE": 0.81}}, "reaction_energy_eV": {"covered": {"r²SCAN+rVV10": 0.01, "optB88-vdW": 0.06, "RPBE": 0.75, "signs": "too near zero to tell"}, "clean": {"rev-vdW-DF2": -0.71, "r²SCAN+rVV10": -0.79, "optB88-vdW": -0.64, "RPBE": -0.6}}, "in_rev-vdW-DF2": {"apart": {"SiH2Cl2*": "it lies clear of the slab", "Cl*": "Cl to 1 Si", "SiH2Cl*": "Si to 1 Si"}, "at_the_top": {"bonds_to_the_slab_Å": {"Si2–Nb(s)": [2.49, 2.81], "Si2–Si(s)": [2.7], "H3–Nb(s)": [1.98], "H4–Nb(s)": [1.85], "Cl5–Si(s)": [2.33]}, "own_bonds_Å": {"Cl1–Si2": 2.06, "Si2–H3": 1.61, "Si2–H4": 1.77, "Si2–Cl5": 2.31}, "bader_charge_e": -0.73, "bader_charges_e": {"Cl1": -0.69, "Si2": 1.63, "H3": -0.57, "H4": -0.42, "Cl5": -0.68}, "work_function_eV": {"the_layer_alone": 5.21, "with_it": 5.47}, "wavenumbers_cm-1": "78 112 125 149 164 233 274 296 457 530 536 820 1216 1533 1602", "to_the_nearest_spectators_Å": ["H3–Cl(l) 2.56", "H4–Cl(l) 2.76", "H3–Cl(l) 3.10"], "structure_Å": "Cl1 0.00 0.00 2.37; Si2 -0.53 -0.62 0.48; H3 -0.19 -2.20 0.50; H4 -0.88 1.04 -0.03; Cl5 -2.69 -1.08 1.19; Nb(s) -0.71 0.43 -1.77; Nb(s) 0.57 -2.50 -1.30; Si(s) 2.04 -0.50 -0.33; Si(s) -3.09 -0.64 -1.06; Cl(l) 1.52 -4.11 0.56; Cl(l) -0.17 3.44 1.12; Cl(l) -1.59 -4.91 1.02"}}, "notes": ["SiH2Cl2* is bound differently on the clean face (Si to 2 Nb and 1 Si; H to 1 Nb (×2)), so the two faces' values are of unlike states.", "In RPBE the reactant lies above the free molecule at this structure, so barriers and rates from that state mean little there."], "doubts": ["The barrier to getting through the layer from the gas has no estimate here, and may be what limits this step.", "Some of these results are doubtful; see the notes after them."], "notes_on_the_results": {"doubts": ["SiH2Cl2*, with the layer, moves an atom of the slab by about 1.69 Å, so it doesn't simply lie on the face as that was cut.", "In rev-vdW-DF2 1 of 5 starts of SiH2Cl2* didn't stay as they were. The lowest of those became SiHCl2* + H*, 1.15 eV above the given state, which may be short-lived.", "On PET-MAD 20 of 112 starts of SiH2Cl2* broke up, so it may split where it reaches the slab, as most of those starts put it in a ready hole in the layer. Its state is only the lowest that stayed whole.", "In rev-vdW-DF2 1 of 3 starts of SiH2Cl2* on the clean face didn't stay as they were. The lowest of those became SiHCl2* + H*, 0.22 eV above the given state, which may be short-lived.", "Cl*, with the layer, moves an atom of the slab by about 2.04 Å, so it doesn't simply lie on the face as that was cut.", "SiH2Cl*, with the layer, moves an atom of the slab by about 1.73 Å, so it doesn't simply lie on the face as that was cut.", "In rev-vdW-DF2 3 of 5 starts of SiH2Cl* didn't stay as they were. The lowest of those moved an atom of the surface by 2.2 Å, 0.04 eV above the given state."]}, "run_times": ["a search for a fragment's layers with the learned potential PET-MAD (107 atoms): 3,596 s on 16 vCPUs (AMD EPYC).", "anneals by molecular dynamics, and relaxations with a learned potential, and not DFT (101 atoms): 86 s on one shared H100.", "relaxations with a learned potential, and not DFT (101 atoms): 1 s on one shared H100.", "rev-vdW-DF2 relaxation of a slab in our DFT code, 5 runs (101 atoms): 80 to 435 s each on 16 vCPUs (AMD EPYC, Intel Xeon).", "rev-vdW-DF2 single point on a slab in our DFT code, with a search for lower electronic states, 4 runs (101 to 106 atoms): 35 to 250 s each on 16 vCPUs (AMD EPYC, Intel Xeon).", "a search for a fragment's poses with the learned potential PET-MAD (92 atoms): 770 s on 16 vCPUs (AMD EPYC).", "a search for a step's saddles with the learned potential PET-MAD, 2 runs (92 to 106 atoms): 513 to 1,759 s each on 16 vCPUs (AMD EPYC).", "a search for a fragment's poses among spectators with the learned potential PET-MAD (106 atoms): 2,393 s on 16 vCPUs (Intel Xeon).", "rev-vdW-DF2 search for a saddle and its ends in our DFT code, with the learned potential PET-MAD choosing the steps (106 atoms): 536 s on 16 vCPUs (AMD EPYC).", "r²SCAN+rVV10 single point on a slab in our DFT code, with a search for lower electronic states, 2 runs (101 to 106 atoms): 215 to 497 s each on 16 vCPUs (Intel Xeon).", "optB88-vdW single point on a slab in our DFT code, with a search for lower electronic states, 2 runs (101 to 106 atoms): 47 to 52 s each on 16 vCPUs (AMD EPYC).", "RPBE single point on a slab in our DFT code, with a search for lower electronic states, 2 runs (101 to 106 atoms): 27 to 37 s each on 16 vCPUs (AMD EPYC).", "rev-vdW-DF2 force constants of an adsorbate by finite differences in our DFT code (106 atoms): 609 s on 16 vCPUs (AMD EPYC)."]}